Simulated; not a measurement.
{"step": "OH* → H* + O*", "face": "C54-TiSi₂(111)", "about": "Part of a network of reactions for the thermal atomic layer deposition of TiSi2 on itself. The slab was cut from the crystal at rev-vdW-DF2's lattice (a = 4.805, b = 8.267, c = 8.541 Å), and is 6.9 Å thick, with its lowest 42% of atoms held and Si outermost. In rev-vdW-DF2 it had the lowest surface energy of 26 endings of 9 low-index faces that aren't polar, each in its smallest cell, at chemical potentials midway between those of the film's equilibria with its two neighbouring solids. In rev-vdW-DF2's tests of this slab with Cl, CO and an adatom, a finer k-mesh than the energies' moved an energy of adsorption by up to 0.01 eV (1.1%), a wider cell (where the site was the same) by 0.006 eV (0.5%), and more held layers by 0.04 eV (3.5%), where the percentages are of those energies' mean size. The film is taken to be this form of the crystal, though it may grow in another, or be amorphous.", "method": "Plane-wave PAW DFT in our DFT code. rev-vdW-DF2 made the structures and vibrations, from starts that learned potentials proposed, and r²SCAN+rVV10, optB88-vdW and RPBE are single points on those structures. optB88-vdW is close kin to rev-vdW-DF2, so their agreement shows little, and RPBE has no dispersion, so it binds large fragments too weakly. A star marks what is adsorbed. Each fragment is alone in its cell on a clean face, where a film that grows is crowded and rough. Energies are electronic, with no zero-point energy unless they say so. The slab is Ti24Si48, with its lowest 30 atoms held, in a cell of 1.36 nm² by 22.5 Å, with a dipole correction. Its k-mesh is 2×2 shifted for structures and 3×3 for energies, which are extrapolated from a Gaussian smearing of 0.2 eV. Each energy had a search for lower electronic states. rev-vdW-DF2's also tested for a magnet, and the other methods have spin only where it found one. Wavenumbers are with the slab held still, so by the reduced mass the stretch of a bond to one of its atoms is too low, by up to about half where that atom is much the lighter. Reactants and products are each at their lowest found, and apart, from runs that aren't among those timed here. Atoms count as bonded within 1.22 times the sum of their covalent radii plus 0.1 Å, and hollows of different stacking aren't told apart.", "search": "The learned potential PET-MAD began 18 scans and 40 guesses with the bonds half made, and refined the lowest, which it also tried at 24 other places. Another learned potential climbed from 32 copies of the lowest tops. DFT tried 4 of the lowest paths, and a lower one may exist. Moves between sites and conformers are taken to be faster than the step. One calculator jumped between all these structures, which is the likely cause of any warning on its trajectory's energy.", "known_errors": ["Against 15 barriers of small molecules on Ru, Rh, Ir and NiAl, derived from measurements (three are those of functionals that match molecular beams, one of them RPBE), the mean absolute error was 0.41 eV (46% of the mean size) in rev-vdW-DF2, 0.50 (55%) in r²SCAN+rVV10, 0.35 (39%) in optB88-vdW and 0.16 (18%) in RPBE. On average rev-vdW-DF2 put the 7 from the gas 0.56 eV (77%) too low, the 5 splittings on the surface 0.29 eV (31%) too low and the 3 recombinations 0.28 eV (22%) too high. In rev-vdW-DF2, 29 differences between them of over 0.2 eV (0.87 on average) were 58% off, and 86% had the right sign. So rev-vdW-DF2 missed our pass mark (0.2 eV and 25%, with differences under 50% off and 85% right in sign). RPBE met it. Trends between faces are barely tested. No measured case had a halogen, a precursor or a large ligand, or was on Mo or a silicide.", "A random 162 steps were searched again on PET-MAD alone, about three times as hard and from another seed. In rev-vdW-DF2 its top was over 0.1 eV lower (about 14% of a typical barrier) in 24, and that much higher in 11. Only 10 of the lower ones were converged saddles that lead to the products, and those were at most 0.5 eV lower.", "As a test of the program alone, VASP made r²SCAN+rVV10 single points on the same structures for 1099 steps of smaller fragments without spin. Its barriers differed from our DFT code's by a mean 0.004 eV (0.6% of their mean size), and by at most 0.03."], "outcome": "The top is a saddle that was converged on DFT's forces, with a negative curvature along its mode. DFT relaxations from its two sides gave the structures before and after it. Those could stop at 0.05 eV/Å, so either may be a shelf and no true minimum.", "top_above_the_reactants_eV": {"rev-vdW-DF2": 0.69, "r²SCAN+rVV10": 0.72, "optB88-vdW": 0.69, "RPBE": 0.72, "range": "0.03 eV, 4% of their mean size (0.03 eV without RPBE)"}, "reaction_energy_eV": {"rev-vdW-DF2": -0.53, "r²SCAN+rVV10": -0.51, "optB88-vdW": -0.59, "RPBE": -0.43, "range": "0.16 eV, 31% of their mean size (0.08 eV without RPBE)", "signs": "agree"}, "rates": {"about": "By transition-state theory, at kT/h over the highest in free energy of the top and the two sides, with no tunnelling, diffusion or count of equivalent paths. Where two fragments meet, a constant is per site, and is to be multiplied by both coverages. The adsorbate's atoms vibrate harmonically on a rigid slab, with imaginary modes and those under 50 cm⁻¹ raised to that, which understates the entropy of what is loosely bound.", "°C": [200, 300, 400], "forward": {"rev-vdW-DF2_zero_point_change_to_the_top_eV": -0.16, "rev-vdW-DF2_prefactor_over_the_top_at_300_°C_per_s": "4.7e+12", "log10_rate_constant_per_s": {"rev-vdW-DF2": [7.0, 8.0, 8.8], "r²SCAN+rVV10": [6.6, 7.7, 8.5], "optB88-vdW": [7.0, 8.0, 8.8], "RPBE": [6.6, 7.7, 8.5], "range": [0.4, 0.3, 0.3], "range_without_RPBE": [0.4, 0.3, 0.3]}}, "backward": {"rev-vdW-DF2_zero_point_change_to_the_top_eV": -0.06, "rev-vdW-DF2_prefactor_over_the_top_at_300_°C_per_s": "9.0e+12", "log10_rate_constant_per_s": {"rev-vdW-DF2": [0.6, 2.8, 4.4], "r²SCAN+rVV10": [0.3, 2.6, 4.2], "optB88-vdW": [0.0, 2.3, 3.9], "RPBE": [1.2, 3.3, 4.8], "range": [1.2, 1.0, 0.9], "range_without_RPBE": [0.6, 0.5, 0.5]}}}, "in_rev-vdW-DF2": {"apart": {"OH*": "O to 1 Si and 1 Ti", "H*": "H to 1 Si and 1 Ti", "O*": "O to 1 Si and 1 Ti"}, "along_the_path": {"before": {"eV_against_the_top_on_the_structures_mesh": -0.63, "parting_O1–H2_Å": 0.98, "bonded": "O to 1 Si and 1 Ti"}, "top": {"eV_against_the_top_on_the_structures_mesh": 0.0, "parting_O1–H2_Å": 1.31, "bonded": "O to 1 Si and 1 Ti; H to 1 Si and 1 Ti"}, "after": {"eV_against_the_top_on_the_structures_mesh": -0.91, "parting_O1–H2_Å": 2.41, "bonded": "O to 1 Si and 1 Ti; H to 1 Si and 1 Ti"}}, "at_the_top": {"bonds_to_the_slab_Å": {"O1–Si(s)": [1.65], "O1–Ti(s)": [2.19], "H2–Si(s)": [1.87], "H2–Ti(s)": [1.98]}, "bader_charge_e": -1.25, "bader_charges_e": {"O1": -1.37, "H2": 0.12}, "work_function_eV": {"clean": 4.68, "with_it": 4.76}, "d_band_centre_of_the_bonded_atoms_when_clean_eV": 1.13, "largest_move_of_a_slab_atom_Å": 0.3, "wavenumbers_cm-1": "1404i 213 319 657 809 1237", "structure_Å": "O1 0.00 0.00 0.94; H2 1.25 -0.20 0.62; Ti(s) 0.70 0.88 -0.94; Si(s) -0.95 -1.06 0.10; Si(s) 2.61 -0.66 -0.58"}}, "run_times": ["a search for a fragment's poses with the learned potential PET-MAD (74 atoms): 116 s on 16 vCPUs (Intel Xeon).", "a search for a step's saddles with the learned potential PET-MAD (74 atoms): 819 s on 16 vCPUs (AMD EPYC).", "rev-vdW-DF2 search for a saddle and its ends in our DFT code, with the learned potential PET-MAD choosing the steps, 2 runs (74 atoms): 491 to 1,279 s each on 16 vCPUs (AMD EPYC, Intel Xeon).", "rev-vdW-DF2 relaxation of a slab in our DFT code (72 atoms): 25 s on 16 vCPUs (AMD EPYC).", "rev-vdW-DF2 single point on a slab in our DFT code, with a search for lower electronic states, 3 runs (72 to 74 atoms): 15 to 254 s each on 16 vCPUs (AMD EPYC, Intel Xeon).", "r²SCAN+rVV10 single point on a slab in our DFT code, with a search for lower electronic states, 2 runs (72 to 74 atoms): 68 to 89 s each on 16 vCPUs (AMD EPYC).", "optB88-vdW single point on a slab in our DFT code, with a search for lower electronic states, 2 runs (72 to 74 atoms): 23 to 49 s each on 16 vCPUs (AMD EPYC).", "RPBE single point on a slab in our DFT code, with a search for lower electronic states, 2 runs (72 to 74 atoms): 31 to 37 s each on 16 vCPUs (AMD EPYC, Intel Xeon).", "searches for saddles and their ends with a learned potential, and not DFT (74 atoms): 19 s on one shared H100.", "rev-vdW-DF2 force constants of an adsorbate by finite differences in our DFT code (74 atoms): 262 s on 16 vCPUs (Intel Xeon)."]}